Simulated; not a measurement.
{"formula": "Rh2IrAu", "space_group": "P4/mmm", "property": "orbital make-up of the electronic states", "method": {"name": "r²SCAN, with Löwdin's projections of the states", "program": "our DFT code", "known_error": "In our tests on 61 crystals, our DFT code and VASP agreed within 0.05 eV on a centre and 1 point on a share nine times in ten, but another choice of orbitals often changes a share by 10 to 60% of itself, and typically moves a centre by 0.1 eV, or by 0.3 for an early metal's d and 0.7 for a metal's p."}, "notes": ["Our DFT code projects the states on free atoms' orbitals, made orthogonal by Löwdin's method, and our own script averages over energy, so counts and shares are approximate.", "A shell's centre is the mean energy of the middle 80% of its filled states, over all its element's atoms, and its marks are the means around their 10% and 90% points. Its count includes its share of the bonds, so a formally empty shell has one too.", "Energies are from the Fermi level, and states are counted down to −12 eV. A shell may have gaps between its marks, so its centre is a mean and needn't be a level. Weight in a distant band can pull a mark far out, and the centre too.", "Densities of states are of both spins, and are converged to about 5%, except beside narrow peaks and in dips. Those at the Fermi level are averaged over about 0.1 eV, so beside a steep edge they take in its tail.", "The rest of the states lies in shells that aren't named, such as most elements' outer s, or in no orbital, as between the atoms. Most metals' empty p shells aren't projected on, so their neighbours' counts and shares take in part of that weight.", "These states are calculated without spin–orbit coupling, which would split Au 5d and Ir 5d."], "values": {"filled_shells": {"Rh 4d": {"electrons_per_atom": 8.2, "centre_eV": -2.78, "lower_mark_eV": -5.8, "upper_mark_eV": -0.6}, "Ir 5d": {"electrons_per_atom": 7.7, "centre_eV": -3.91, "lower_mark_eV": -6.3, "upper_mark_eV": -0.8}, "Au 5d": {"electrons_per_atom": 9.7, "centre_eV": -4.52, "lower_mark_eV": -6.4, "upper_mark_eV": -1.9}}, "states_at_the_fermi_level_per_eV_per_atom": 0.84, "mean_states_per_eV_per_atom_in_ranges_from_the_fermi_level": {"−1.5 to 0 eV": 1.22, "−0.3 to 0 eV": 0.85, "0 to 0.3 eV": 0.89, "0 to 1.5 eV": 0.83}, "shares_at_the_fermi_level_percent": {"Rh 4d": 54, "Ir 5d": 32, "Au 5d": 6, "the rest": 8}, "states_at_the_fermi_level_per_eV_per_atom_of_its_element": {"Rh 4d": 0.91, "Ir 5d": 1.06, "Au 5d": 0.21}}, "structure": {"cell": {"a": 2.747, "c": 7.828}, "sites": [["Rh", "2g", 0, 0, 0.2319], ["Ir", "1c", 0.5, 0.5, 0], ["Au", "1d", 0.5, 0.5, 0.5]], "relaxed_in": "r²SCAN", "starting_structure": "a calculated one from the Alexandria database"}, "ground_state": {"method": "r²SCAN", "program": "our DFT code", "energy_above_hull_meV_per_atom": 72, "magnetic_order": "none"}, "notes_on_the_results": {"notes": ["Within 1.5 eV of the Fermi level the density of states, per eV and atom and averaged over about 0.1 eV, is highest (1.54) at −1.20 eV. Within 1.5 eV of the Fermi level it is lowest (0.27) at the upper end of that range."]}, "run_times": {"this_property": ["Our DFT code, r²SCAN single point with density of states (4 atoms, 845 k-points, 5,184-point k-mesh for the density of states): 26 s on 4 vCPUs (Intel Xeon)."]}}